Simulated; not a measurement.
{"material": "amorphous SiO₂/largely crystalline HfO₂ with an oxide layer of 50% Nb and 50% Zr", "family": "dipole layers between amorphous silica and largely crystalline hafnia", "design": {"dopant": "Nb", "codopant": "Zr", "share": 50}, "added_cations_1e14_per_cm2": {"Nb": 3.63, "Zr": 3.63}, "method": "Learned potentials made this structure. NEP89 quenched the two films, and PET-MAD relaxed them, and then, with every mass set to 25 u, melted the middle of the stack at 5000 K, held it at 3200 K for 4.5 ps, cooled it to 1400 K in 9 ps and then to 100 K, and relaxed it. r²SCAN at 500 eV (PAW, Γ point, dipole correction) then relaxed it for up to 12 steps, towards 0.12 eV/Å. Atoms tagged 0 stayed where the potentials put them, and those tagged 2 moved as one body. The undoped stacks' and crystalline oxides' values were calculated beforehand in the DFT code, with the same PAW files. A threshold shift is the vacuum step of a blank, which is the same stack with a layer of HfO₂, less this stack's.", "check_against_measurements": "This method missed its check: for six elements, differences between mean shifts were 0.32 V off, where 0.25 was allowed and predicting no change gives 0.44. That supports a large change's direction, and not its size. The other quantities are unchecked. No measured shift was compared for Nb. No measured shift was compared for Zr.", "limits": "There is no silicon channel, gate metal or fixed charge, and the layer was put at the interface by hand. The potentials have no explicit long-range electrostatics. PET-MAD's energies favour large dipoles more than r²SCAN's do, so it probably exaggerates differences between layers. The slab's free faces can set its gap. The melt's height is fixed by an assumed volume for each oxide, which the added thickness mostly repeats.", "note": "This is one small glass. Its step scatters from glass to glass by 0.6 to 1.2 V, depending on the layer, so only the mean of many is a prediction. A state's shares are as the DFT code divides it among the atoms, and another division would give other shares.", "zero_of_the_shifts": "The blank only adds HfO₂ to HfO₂, which should shift nothing, yet its vacuum step lies 0.26 ± 0.05 V from that of the stack with no layer, for an unknown cause. So the zero of these shifts is unsure by about that much, and those from the blank were mostly more negative than the measured ones. This layer's mean shift is negative from the blank and positive from the stack with no layer, so the calculation doesn't show which way it moves a threshold.", "threshold_shift_of_all_cells_V": {"mean": -0.132, "standard_error": 0.067, "cells": 126, "mean_from_the_stack_with_no_layer": 0.133}, "r2SCAN": {"vacuum_step_hafnia_less_silica_eV": -1.382, "slab_gap_eV": 3.986, "highest_filled_state_shares": {"O": 0.95, "Si": 0.0, "Hf": 0.04, "Nb": 0.0, "Zr": 0.0}, "lowest_empty_state_shares": {"O": 0.34, "Si": 0.01, "Hf": 0.08, "Nb": 0.34, "Zr": 0.23}, "threshold_shift_V": 0.406, "largest_force_left_eV_per_angstrom": 0.053, "dopants": {"Nb": {"effective_coordination_number": 4.42, "oxygen_bond_angstrom": 1.893, "share_of_its_oxygens_on_Si": 0.39, "share_of_its_oxygens_on_Hf": 0.17}, "Zr": {"effective_coordination_number": 5.08, "oxygen_bond_angstrom": 2.071, "share_of_its_oxygens_on_Si": 0.26, "share_of_its_oxygens_on_Hf": 0.42}}, "Si_O_Si_bridges": 41, "oxygens_on_one_Si": 13, "O_O_bonds": 0}, "structure_from_the_learned_potentials": {"cell_angstrom": [10.5, 10.5, 30.0], "elements": "O O O O O O Si O Si Si Si O O O O O Si Si Si O O O O O O Si Si Si O O O Si O O O O Si O O O O Si O O O O Si Si O O Si Si O O Si O O O O O Si Si Si Si O O O Si O O O Si O O Hf O O Hf O Hf O O O Hf O Hf O O O O Hf O Hf Hf Hf Hf O O O O O O Hf O O O Hf O Hf O O O O Hf O O Hf Hf O O O Hf O O Hf O Hf O O O Hf Hf O O O Hf Hf O O O O Hf O O O O Nb O O Nb Nb O O O O Zr Zr O O O Zr O Nb O O O O O O Zr", "tags": "10111001101101000101001001100010000101111001000010001111001111100101010121112212222122111221211121121122211112112222121221122112211122122111222111111111111111111111111111", "positions_angstrom": [[7.975, 2.619, 10.112], [5.072, 6.774, 6.73], [5.843, 6.059, 10.114], [7.643, 4.7, 11.645], [10.469, 9.594, 13.068], [7.881, 7.636, 6.393], [1.552, 8.604, 6.736], [6.239, 8.583, 11.13], [4.338, 5.509, 9.99], [4.148, 9.952, 6.568], [5.265, 10.382, 14.306], [3.523, 6.566, 10.879], [2.979, 3.093, 6.638], [3.577, 2.225, 12.393], [3.766, 5.393, 8.46], [9.77, 1.144, 8.825], [4.413, 2.364, 6.869], [6.741, 10.062, 11.521], [8.202, 1.289, 9.229], [4.309, 4.042, 10.656], [1.189, 4.68, 8.22], [5.832, 3.13, 6.561], [1.765, 8.122, 11.976], [2.469, 7.542, 7.6], [9.342, 5.638, 5.672], [1.996, 6.658, 11.394], [3.656, 0.673, 12.034], [9.357, 4.074, 6.119], [6.7, 7.83, 8.585], [0.802, 9.751, 7.599], [1.119, 6.623, 10.042], [0.252, 5.694, 9.08], [4.373, 0.968, 6.021], [9.897, 6.681, 8.08], [2.63, 5.498, 6.137], [8.224, 7.042, 10.585], [3.447, 0.871, 9.022], [8.621, 2.452, 12.658], [0.65, 9.987, 10.333], [6.088, 2.729, 12.087], [9.534, 6.09, 12.617], [7.42, 2.819, 6.841], [1.883, 1.278, 8.839], [4.268, 4.45, 13.321], [0.444, 3.66, 6.031], [4.423, 2.023, 8.458], [1.805, 4.212, 6.763], [0.62, 0.262, 8.839], [7.659, 10.458, 12.734], [3.784, 10.035, 8.161], [9.432, 7.019, 6.54], [6.34, 7.835, 7.007], [5.142, 10.5, 12.553], [9.757, 4.943, 10.126], [6.726, 7.397, 10.115], [3.572, 3.035, 19.326], [8.34, 2.939, 5.433], [7.462, 1.465, 7.774], [8.306, 8.787, 15.092], [3.937, 0.47, 10.477], [4.616, 3.446, 12.133], [8.832, 5.695, 11.223], [4.056, 6.163, 16.48], [3.541, 6.37, 7.186], [8.438, 3.956, 7.517], [7.359, 0.158, 10.111], [2.795, 9.296, 5.863], [7.595, 3.105, 11.596], [5.598, 9.187, 6.443], [2.251, 0.057, 12.416], [0.24, 7.899, 5.996], [1.058, 9.568, 11.891], [7.84, 3.085, 22.549], [3.823, 1.373, 17.332], [2.299, 6.73, 20.553], [8.881, 6.704, 19.017], [7.839, 10.086, 22.55], [4.001, 1.332, 23.046], [9.069, 1.424, 20.842], [1.335, 6.581, 24.141], [7.883, 1.334, 24.506], [10.367, 6.583, 22.747], [10.366, 3.082, 22.749], [7.686, 3.011, 20.282], [2.63, 4.831, 24.517], [1.336, 3.081, 24.142], [1.289, 1.295, 20.599], [0.305, 7.233, 14.795], [6.495, 1.404, 20.698], [7.883, 4.833, 24.504], [6.59, 3.08, 24.136], [3.758, 8.224, 20.778], [9.253, 4.832, 23.034], [2.07, 3.222, 20.531], [4.964, 4.612, 19.29], [7.52, 10.149, 20.431], [0.189, 1.331, 24.562], [1.16, 5.074, 20.711], [8.945, 10.114, 18.986], [5.443, 1.33, 24.567], [3.407, 9.622, 18.705], [1.004, 9.97, 18.846], [1.336, 10.08, 24.142], [0.189, 4.832, 24.563], [2.589, 6.585, 22.56], [6.138, 3.013, 18.815], [10.306, 5.161, 19.104], [8.809, 2.489, 18.359], [4.924, 1.412, 19.187], [10.366, 10.081, 22.75], [1.738, 9.886, 15.852], [3.858, 0.977, 20.862], [5.114, 10.081, 22.754], [6.59, 6.58, 24.135], [2.63, 1.334, 24.518], [5.442, 8.33, 24.567], [5.142, 8.432, 18.897], [9.253, 1.332, 23.034], [0.578, 3.242, 19.171], [2.588, 3.086, 22.559], [7.84, 6.585, 22.549], [7.429, 6.558, 20.448], [9.012, 4.71, 20.684], [2.631, 8.334, 24.516], [4.002, 8.331, 23.044], [8.905, 8.378, 20.952], [10.053, 8.41, 19.259], [5.443, 4.831, 24.567], [7.882, 8.333, 24.504], [8.15, 2.933, 15.286], [2.38, 10.028, 20.464], [10.334, 1.257, 19.123], [0.188, 8.33, 24.564], [5.114, 3.081, 22.754], [0.786, 1.667, 17.075], [6.59, 10.08, 24.136], [9.254, 8.331, 23.034], [5.766, 6.485, 19.137], [6.034, 10.248, 18.873], [6.458, 8.397, 20.523], [5.114, 6.58, 22.752], [4.001, 4.831, 23.046], [2.588, 10.087, 22.56], [3.695, 5.075, 20.852], [5.422, 6.339, 15.65], [3.733, 7.548, 17.351], [2.561, 1.252, 16.061], [1.731, 5.493, 12.474], [8.07, 6.163, 15.253], [6.811, 7.701, 15.626], [8.119, 1.407, 14.193], [2.807, 5.96, 15.464], [9.575, 0.786, 15.144], [6.4, 0.884, 14.855], [6.561, 8.224, 17.317], [1.939, 8.669, 17.409], [2.419, 4.603, 14.131], [5.599, 8.848, 14.605], [4.099, 4.975, 17.538], [9.979, 4.805, 17.165], [10.215, 9.238, 15.068], [1.099, 8.379, 20.794], [9.726, 5.829, 14.477], [1.177, 6.854, 18.771], [2.447, 2.783, 15.078], [6.532, 4.698, 20.692], [0.225, 4.245, 14.704], [10.435, 8.478, 17.116], [3.828, 0.422, 14.721], [9.732, 2.984, 16.54]]}, "structure_after_r2SCAN": {"cell_angstrom": [10.5, 10.5, 30.0], "elements": "O O O O O O Si O Si Si Si O O O O O Si Si Si O O O O O O Si Si Si O O O Si O O O O Si O O O O Si O O O O Si Si O O Si Si O O Si O O O O O Si Si Si Si O O O Si O O O Si O O Hf O O Hf O Hf O O O Hf O Hf O O O O Hf O Hf Hf Hf Hf O O O O O O Hf O O O Hf O Hf O O O O Hf O O Hf Hf O O O Hf O O Hf O Hf O O O Hf Hf O O O Hf Hf O O O O Hf O O O O Nb O O Nb Nb O O O O Zr Zr O O O Zr O Nb O O O O O O Zr", "tags": "10111001101101000101001001100010000101111001000010001111001111100101010121112212222122111221211121121122211112112222121221122112211122122111222111111111111111111111111111", "positions_angstrom": [[7.98, 2.644, 10.067], [5.072, 6.774, 6.73], [5.908, 6.023, 10.094], [7.723, 4.7, 11.691], [10.546, 9.605, 12.996], [7.881, 7.636, 6.393], [1.552, 8.604, 6.736], [6.3, 8.562, 11.123], [4.394, 5.499, 9.962], [4.148, 9.952, 6.568], [5.492, 10.45, 14.185], [3.583, 6.582, 10.814], [2.979, 3.093, 6.638], [3.669, 2.262, 12.358], [3.766, 5.393, 8.46], [9.77, 1.144, 8.825], [4.413, 2.364, 6.869], [6.791, 10.052, 11.502], [8.202, 1.289, 9.229], [4.378, 4.025, 10.604], [1.189, 4.68, 8.22], [5.832, 3.13, 6.561], [1.895, 8.173, 11.903], [2.469, 7.542, 7.6], [9.342, 5.638, 5.672], [2.066, 6.695, 11.344], [3.736, 0.699, 12.051], [9.357, 4.074, 6.119], [6.7, 7.83, 8.585], [0.802, 9.751, 7.599], [1.126, 6.626, 10.035], [0.252, 5.694, 9.08], [4.373, 0.968, 6.021], [9.897, 6.681, 8.08], [2.63, 5.498, 6.137], [8.269, 7.028, 10.561], [3.447, 0.871, 9.022], [8.746, 2.405, 12.558], [0.681, 9.981, 10.305], [6.177, 2.722, 12.06], [9.652, 6.119, 12.563], [7.42, 2.819, 6.841], [1.883, 1.278, 8.839], [4.421, 4.516, 13.236], [0.444, 3.66, 6.031], [4.423, 2.023, 8.458], [1.805, 4.212, 6.763], [0.62, 0.262, 8.839], [7.772, 10.414, 12.688], [3.784, 10.035, 8.161], [9.432, 7.019, 6.54], [6.34, 7.835, 7.007], [5.305, 10.549, 12.434], [9.776, 4.917, 10.111], [6.767, 7.377, 10.106], [3.966, 3.014, 19.145], [8.34, 2.939, 5.433], [7.462, 1.465, 7.774], [8.534, 8.91, 15.01], [3.944, 0.482, 10.475], [4.722, 3.46, 12.082], [8.888, 5.697, 11.218], [4.354, 6.175, 16.338], [3.541, 6.37, 7.186], [8.438, 3.956, 7.517], [7.378, 0.157, 10.093], [2.795, 9.296, 5.863], [7.674, 3.106, 11.572], [5.598, 9.187, 6.443], [2.308, 0.104, 12.397], [0.24, 7.899, 5.996], [1.148, 9.595, 11.841], [8.242, 3.081, 22.345], [4.16, 1.351, 17.129], [2.683, 6.733, 20.352], [9.258, 6.716, 18.82], [8.241, 10.082, 22.345], [4.403, 1.328, 22.842], [9.458, 1.43, 20.652], [1.738, 6.577, 23.937], [8.285, 1.33, 24.302], [10.77, 6.579, 22.543], [10.769, 3.078, 22.545], [8.072, 3.01, 20.079], [3.032, 4.827, 24.313], [1.738, 3.077, 23.938], [1.689, 1.32, 20.397], [0.542, 7.254, 14.666], [6.879, 1.413, 20.499], [8.285, 4.829, 24.3], [6.992, 3.076, 23.932], [4.153, 8.222, 20.594], [9.655, 4.828, 22.829], [2.455, 3.259, 20.332], [5.356, 4.598, 19.092], [7.901, 10.15, 20.242], [0.592, 1.327, 24.358], [1.526, 5.104, 20.511], [9.327, 10.124, 18.804], [5.846, 1.326, 24.363], [3.776, 9.627, 18.525], [1.377, 9.973, 18.668], [1.738, 10.076, 23.938], [0.591, 4.828, 24.359], [2.992, 6.58, 22.356], [6.526, 3.009, 18.6], [10.679, 5.176, 18.883], [9.177, 2.505, 18.197], [5.319, 1.41, 18.99], [10.768, 10.077, 22.546], [2.07, 9.894, 15.708], [4.268, 0.949, 20.661], [5.516, 10.077, 22.55], [6.992, 6.576, 23.931], [3.033, 1.33, 24.314], [5.845, 8.326, 24.363], [5.504, 8.425, 18.775], [9.655, 1.328, 22.83], [0.978, 3.267, 18.965], [2.99, 3.082, 22.354], [8.243, 6.581, 22.344], [7.817, 6.539, 20.255], [9.394, 4.724, 20.47], [3.033, 8.329, 24.311], [4.405, 8.327, 22.84], [9.292, 8.377, 20.758], [10.429, 8.418, 19.086], [5.845, 4.827, 24.362], [8.284, 8.328, 24.299], [8.383, 2.912, 15.157], [2.762, 10.044, 20.278], [10.725, 1.272, 18.942], [0.591, 8.326, 24.36], [5.516, 3.077, 22.55], [1.094, 1.649, 16.924], [6.992, 10.076, 23.932], [9.656, 8.327, 22.829], [6.157, 6.474, 18.962], [6.413, 10.234, 18.702], [6.853, 8.388, 20.356], [5.517, 6.576, 22.548], [4.403, 4.827, 22.841], [2.99, 10.083, 22.355], [4.064, 5.058, 20.641], [5.666, 6.39, 15.439], [4.089, 7.532, 17.259], [2.84, 1.285, 15.922], [1.827, 5.551, 12.449], [8.319, 6.219, 15.175], [7.056, 7.748, 15.468], [8.345, 1.347, 14.102], [3.025, 6.033, 15.409], [9.868, 0.842, 15.054], [6.595, 0.951, 14.792], [6.866, 8.219, 17.166], [2.313, 8.666, 17.246], [2.597, 4.669, 14.075], [5.799, 8.921, 14.506], [4.456, 4.957, 17.356], [10.271, 4.809, 16.958], [10.458, 9.268, 15.012], [1.495, 8.373, 20.61], [9.96, 5.847, 14.405], [1.548, 6.87, 18.566], [2.713, 2.861, 15.015], [6.91, 4.68, 20.509], [0.44, 4.225, 14.56], [10.778, 8.497, 16.962], [4.022, 0.512, 14.454], [10.017, 2.965, 16.333]]}, "run_times": ["melt and quench of 2 cells with the learned potential PET-MAD, 64 runs (170 atoms): 2,002 to 7,638 s each on 4 vCPUs (AMD EPYC, Intel Xeon).", "r²SCAN relaxation, 128 runs (170 atoms): 120 to 1,322 s each on 16 vCPUs (AMD EPYC, Intel Xeon).", "HSE06 single point, 4 runs (170 atoms): 693 to 792 s each on 16 vCPUs (AMD EPYC)."]}